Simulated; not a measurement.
{"formula": "Sr3Ta2O8", "space_group": "R-3m", "property": "Seebeck coefficient against doping and temperature", "of": {"carriers": "electrons"}, "method": {"name": "Boltzmann equation at a constant relaxation time, on r²SCAN's bands with spin–orbit coupling", "program": "The DFT code and BoltzTraP2 26.3.1", "known_error": "In our only tests with gaps over 1 eV in r²SCAN, on three oxides and TiCoSb, whose gaps reach 2.2 eV, it fell short of all 14 measured coefficients, typically by a third."}, "notes": ["BoltzTraP2 interpolated the bands from 127 k-points that symmetry leaves distinct, and misses further points near the edges by about 2 meV.", "Each mass is that of one parabolic band with as many electrons and the same conductivity or Seebeck coefficient.", "The values without an axis are for grains of all orientations side by side.", "While one sign of carrier conducts, the coefficient depends on how the relaxation time changes with energy, and not on its length. The second set of values has scattering in proportion to the density of states, which in doped crystals missed measurements by more, nearly always falling short, and sometimes had the wrong sign.", "The highest power factor is sought among the dopings of 10¹⁷ to 10²¹ per cm³ that give the coefficient the carriers' own sign, and leave the Fermi level within 0.5 eV of the gap.", "Doping only moves the Fermi level in the static crystal's bands, which is crude at 10²¹ per cm³. Phonon drag and polarons are left out, and whether the crystal can be so doped or so heated isn't calculated.", "The remaining notes are on the crystal's structure and ground state.", "In a wide-gap oxide of Ti, V, Nb, Ta, Mo or W, the gap in r²SCAN is typically 0 to 15% below the measured edge of absorption, by our tests."], "caution": "Some of these results are doubtful; see the notes after them.", "values": {"net_doping_per_cm3": [1e+18, 1e+19, 1e+20, 1e+21], "seebeck_coefficient_microvolt_per_K": {"300 K": [-389, -200, -62, null], "600 K": [-479, -284, -114, null], "900 K": [-533, -336, -154, null]}, "seebeck_coefficient_with_scattering_by_density_of_states_microvolt_per_K": {"300 K": [-340, -158, -39, null], "600 K": [-430, -237, -78, null], "900 K": [-482, -286, -111, null]}, "seebeck_coefficient_by_axis_microvolt_per_K": {"a": {"300 K": [-389, -200, -62, null], "600 K": [-480, -284, -114, null], "900 K": [-533, -337, -155, null]}, "c": {"300 K": [-389, -199, -61, null], "600 K": [-478, -283, -113, null], "900 K": [-531, -335, -153, null]}}, "conductivity_over_relaxation_time_1e18_per_ohm_m_s": {"300 K": [0.063, 0.62, 6.0, null], "600 K": [0.061, 0.61, 5.9, null], "900 K": [0.059, 0.59, 5.7, null]}, "conductivity_over_relaxation_time_by_axis_1e18_per_ohm_m_s": {"a": {"300 K": [0.068, 0.68, 6.5, null], "600 K": [0.066, 0.66, 6.4, null], "900 K": [0.065, 0.64, 6.3, null]}, "c": {"300 K": [0.052, 0.52, 4.9, null], "600 K": [0.05, 0.5, 4.8, null], "900 K": [0.049, 0.49, 4.7, null]}}, "fermi_level_above_the_conduction_band_bottom_eV": {"300 K": [-0.05, 0.02, 0.17, null], "600 K": [-0.16, -0.03, 0.15, null], "900 K": [-0.29, -0.1, 0.13, null]}, "conductivity_mass_in_electron_masses": {"300 K": [0.45, 0.45, 0.47, null], "600 K": [0.46, 0.46, 0.48, null], "900 K": [0.47, 0.48, 0.49, null]}, "seebeck_mass_in_electron_masses": {"300 K": [0.44, 0.44, 0.45, null], "600 K": [0.45, 0.45, 0.45, null], "900 K": [0.45, 0.45, 0.46, null]}, "highest_power_factor_over_relaxation_time_1e10_W_per_m_K2_s": {"300 K": 2.8, "600 K": 7.7, "900 K": 14}, "doping_at_that_power_factor_per_cm3": {"300 K": 3e+19, "600 K": 7e+19, "900 K": 1e+20}, "seebeck_coefficient_at_that_power_factor_microvolt_per_K": {"300 K": -129, "600 K": -135, "900 K": -136}, "gap_of_these_bands_eV": 4.88}, "structure": {"cell": {"a": 5.939, "c": 20.08}, "sites": [["Sr", "3a", 0, 0, 0], ["Sr", "6c", 0, 0, 0.1941], ["Ta", "6c", 0, 0, 0.4039], ["O", "6c", 0, 0, 0.3127], ["O", "18h", 0.1631, 0.8369, 0.1007]], "relaxed_in": "r²SCAN", "starting_structure": "a calculated one from the Alexandria database"}, "ground_state": {"method": "r²SCAN", "program": "dft", "energy_above_hull_meV_per_atom": 95, "magnetic_order": "none"}, "notes_on_the_results": {"notes": ["The bands have a gap of 4.88 eV, against a gap of 4.88 eV without spin–orbit coupling.", "Within 0.3 eV of their bottom, the conduction bands have minima at Γ (one valley).", "A null Seebeck coefficient at one doping is where the Fermi level would lie over 0.5 eV beyond the gap, which wasn't calculated.", "The remaining notes are on the crystal's structure and ground state.", "Another structure of this formula, one from the Materials Project in space group C2/c, lies 27 meV per atom below the crystal."]}, "run_times": {"this_property": ["r²SCAN+SOC single point with band energies, 3 runs (13 atoms, 4×4×4 k-mesh): from 14 s (bands at 28 k-points) to 42 s (bands at 117 k-points) on 16 vCPUs (Intel Xeon), summing to 74 s.", "BoltzTraP2, band interpolation and Boltzmann transport (13 atoms, 14 bands, 127 irreducible k-points): 5 s on 4 vCPUs (Intel Xeon).", "BoltzTraP2, band interpolation and search for valleys (13 atoms, 14 bands, 127 irreducible k-points): 2 s on 4 vCPUs (Intel Xeon).", "Together these used 20 vCPU-minutes."]}}